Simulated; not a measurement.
{"formula": "Ti2NiSb2", "space_group": "P6_3/mmc", "property": "relaxed structure and formation energy", "method": {"name": "r²SCAN", "program": "dft", "known_error": "On compounds other than oxides and halides in our tests, it missed measured formation enthalpies by 0.06 eV per atom and volumes by 1.6% on average. Its competing phases and elements may have used any of our builds. Put on one zero, their energies agreed within 0.13 meV per atom in nine of ten, but about one magnetic run in fifty ended in another state."}, "notes": ["The values with spin–orbit coupling rest on a further run, with no atom moved and the spins started along c. All the others leave it out.", "The hull is built from a list of measured and predicted phases of these elements, in the same method. Most of those were relaxed by a learned potential and then loosely by DFT, which in a few left the potential's cell as it was.", "In our tests the cohesive energies of 22 transition metals missed by 0.4 eV per atom on average, and a compound carries its elements' errors in proportion.", "The states at the Fermi level are averaged over about 0.1 eV.", "A label such as Sb1 counts that element's sites, in the structure's order.", "The formation energy is relative to ω-Ti (lower in r²SCAN than its usual form), ferromagnetic fcc Ni and rhombohedral Sb.", "Our list of phases has no other structure of this formula, so none was compared."], "caution": "Some of these results are doubtful; see the notes after them.", "values": {"formation_energy_eV_per_atom": -0.433, "energy_above_hull_meV_per_atom": 168, "cohesive_energy_eV_per_atom": 4.26, "band_gap_eV": 0.0, "states_at_fermi_level_per_eV_per_atom": 0.44, "unenhanced_sommerfeld_coefficient_mJ_per_K2_per_mol_of_atoms": 1.03, "density_g_per_cm3": 7.2, "volume_Å3_per_atom": 18.36, "magnetic_order": "antiferromagnetic", "kind_of_order_is_decided_in_this_method": true, "net_moment_μB_per_formula_unit": 0.0, "formation_energy_with_spin_orbit_eV_per_atom": -0.431, "band_gap_with_spin_orbit_eV": 0.0, "states_at_fermi_level_with_spin_orbit_per_eV_per_atom": 0.44, "dimensions_of_bonding": 3, "is_polar": false, "nearest_neighbours_Å": {"Ni–Sb": 2.43, "Ti–Sb": 2.81}, "neighbours": {"Ti": "6 Sb (3 at 2.81 and 3 at 2.90 Å), 3 Ni at 2.90 Å and 1 Ti at 3.16 Å", "Ni": "5 Sb (3 at 2.43 and 2 at 3.00 Å) and 6 Ti at 2.90 Å", "Sb1": "6 Ti at 2.81 Å and 2 Ni at 3.00 Å", "Sb2": "3 Ni at 2.43 Å and 6 Ti at 2.90 Å"}, "shortest_distances_of_other_pairs_Å": {"Sb–Sb": 3.86}, "lowest_mixture_of_other_formulas": [{"formula": "Ti3Ni4Sb4", "space_group": "I-42m", "share_of_atoms": 0.55, "formation_energy_eV_per_atom": -0.629, "structure_is_from": "OQMD"}, {"formula": "Ti10Sb7", "space_group": "P-31m", "share_of_atoms": 0.283, "formation_energy_eV_per_atom": -0.566, "structure_is_by_analogy": true}, {"formula": "TiSb", "space_group": "P6_3/mmc", "share_of_atoms": 0.167, "formation_energy_eV_per_atom": -0.567, "structure_is_from": "the Materials Project"}], "energy_above_that_mixture_meV_per_atom": 168}, "structure": {"cell": {"a": 4.206, "c": 11.986}, "sites": [["Ti", "4f", "1/3", "2/3", 0.6182], ["Ni", "2b", 0, 0, 0.25], ["Sb", "2a", 0, 0, 0], ["Sb", "2c", "1/3", "2/3", 0.25]], "relaxed_in": "r²SCAN", "before_relaxation": {"source": "a guess, made by putting other elements into a known structure and scaling its cell", "space_group": "P6_3/mmc", "cell": {"a": 3.96, "c": 13.41}, "sites": [["Ti", "4f", "1/3", "2/3", 0.6122], ["Ni", "2b", 0, 0, 0.25], ["Sb", "2a", 0, 0, 0], ["Sb", "2c", "1/3", "2/3", 0.25]]}}, "notes_on_the_results": {"notes": ["DFT reaches this structure both by itself and after a learned potential has taken the relaxation's first steps. No distortion of lower symmetry was looked for, except any that an order of spins or orbitals brings, so the crystal may be unstable against one.", "Only some starts reach its moments, and DFT often gives such a metal moments that the real one lacks, so this one's may not be real."]}, "run_times": {"relaxation_and_ground_state": ["The learned potential PET-OMat, first guess at the structure, which DFT may not use (10 atoms): 8 s on 4 vCPUs (Intel Xeon).", "r²SCAN single point, 18 runs (10 atoms): from 5 s (300 k-points, light settings) to 26 s (243 k-points, spin-polarised, light settings) on 4 vCPUs (AMD EPYC), summing to 4.3 min.", "r²SCAN single point, 6 runs (20 atoms, spin-polarised): from 23 s (150 k-points, light settings) to 39 s (288 k-points) on 16 vCPUs, summing to 2.8 min.", "r²SCAN relaxation, 3 runs (4 steps): from 8 s (10 atoms, 324 k-points) to 76 s (20 atoms, 288 k-points, spin-polarised) on 16 vCPUs (AMD EPYC), summing to 92 s.", "r²SCAN relaxation, 2 runs (10 atoms): 7 s (147 k-points, 2 steps) and 10 s (98 k-points, 6 steps) on 4 vCPUs (AMD EPYC).", "r²SCAN single point with band energies (20 atoms, 288 k-points, bands at 120 k-points, spin-polarised): 68 s on 16 vCPUs (AMD EPYC).", "r²SCAN single point with density of states (20 atoms, 48 k-points, 384-point k-mesh for the density of states, spin-polarised): 31 s on 16 vCPUs (AMD EPYC).", "r²SCAN+SOC single point with density of states (20 atoms, 48 k-points, 384-point k-mesh for the density of states): 1.7 min on 16 vCPUs (AMD EPYC).", "Together these used 2.4 vCPU-hours."]}}